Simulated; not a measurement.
{"formula": "InSb2Se4Br", "space_group": "C2/m", "property": "relaxed structure and ground state", "method": {"name": "LDA", "program": "dft", "in_general": "The crystal is relaxed with density functional theory in a plane-wave PAW code, using LDA, the local density approximation, with spin. DFT starts from a learned potential's guess (PET-MAD or PET-OMat) where that lies near the starting structure, and from the starting structure too where the guess goes far. A few collinear magnetic orders are tried wherever a moment survives, and the relaxation keeps the starting symmetry unless such an order lowers it. All this is at 0 K, for perfectly ordered crystals, without zero-point energy, spin–orbit coupling, a Hubbard U or long-range dispersion forces.", "caveats": ["Its PAW files were made for PBE, and in tests two programs' LDA formation energies typically differed by 0.01 eV per atom, and by 0.02 in oxides."]}, "structure": {"cell": {"a": 20.435, "b": 3.969, "c": 11.656, "beta": 118.65}, "sites": [["In", "4i", 0.161, 0, 0.4342], ["Sb", "4i", 0.205, 0, 0.1006], ["Sb", "4i", 0.4501, 0, 0.2249], ["Se", "4i", 0.0361, 0, 0.2083], ["Se", "4i", 0.1775, 0, 0.8552], ["Se", "4i", 0.2852, 0, 0.6581], ["Se", "4i", 0.4015, 0, 0.9716], ["Br", "4i", 0.3984, 0, 0.4685]], "relaxed_in": "LDA", "starting_structure": "a measured one from the Crystallography Open Database", "before_relaxation": {"space_group": "C2/m", "cell": {"a": 20.772, "b": 4.002, "c": 11.939, "beta": 118.14}, "sites": [["In", "4i", 0.1627, 0, 0.44], ["Sb", "4i", 0.2023, 0, 0.092], ["Sb", "4i", 0.4529, 0, 0.2226], ["Se", "4i", 0.0384, 0, 0.2147], ["Se", "4i", 0.1798, 0, 0.859], ["Se", "4i", 0.2879, 0, 0.6554], ["Se", "4i", 0.4028, 0, 0.9772], ["Br", "4i", 0.3956, 0, 0.4654]]}}, "values": {"volume_Å3_per_atom": 25.92, "density_g_per_cm3": 6.04, "formation_energy_eV_per_atom": -0.407, "band_gap_eV": 0.87, "least_direct_gap_eV": 0.96, "magnetic_order": "none"}, "measured": ["Measured at an unlisted temperature: a = 20.772 Å, b = 4.002 Å, c = 11.939 Å and β = 118.14° (Wang and Hwu, Chemistry of Materials, 2007; COD 4001461). The relaxed volume is 5.2% smaller. In the measured cell, the relaxed fractional coordinates put every atom within 0.10 Å of its measured place."], "notes_on_the_results": {"notes": ["Relaxed InSb₂Se₄Br: space group C2/m, 16 atoms in the primitive cell, 25.92 Å³ per atom, 6.04 g/cm³", "Neighbours: In has 4 Se (1 at 2.63, 1 at 2.65 and 2 at 2.73 Å) and 2 Br at 2.83 Å [InSe₄Br₂ octahedron]. Sb1 has 7 Se (5 at 2.64 to 2.96 and 2 at 3.37 Å). Sb2 has 5 Se (1 at 2.63, 2 at 2.72 and 2 at 3.04 Å) and 2 Br at 3.43 and 3.47 Å. Se1 has 1 In at 2.65 Å and 2 Sb at 2.72 Å. Se2 has 5 Sb (1 at 2.64, 2 at 2.96 and 2 at 3.04 Å). Se3 has 3 In (1 at 2.63 and 2 at 2.73 Å) and 2 Sb at 3.37 Å. Se4 has 3 Sb (1 at 2.63 and 2 at 2.76 Å). Br has 2 In at 2.83 Å (89° apart) and 2 Sb at 3.43 and 3.47 Å. The shortest In–In distance is 3.77 Å and Sb–Sb 3.97 Å.", "The strongest bonds, judged by their lengths, form layers, and the shortest contact between those is Se–Se at 3.27 Å.", "Formation energy: −0.407 eV per atom, from tetragonal In (space group I4/mmm), rhombohedral Sb (space group R-3m), trigonal Se (space group P3_121) and solid Br₂ (space group Cmce).", "Magnetism: no moments survive from a start with parallel spins.", "Band gap (LDA): 0.87 eV, indirect, from a point near k = (0.39, 0, 0.11) to a point near k = (0.59, 0, −0.5). At their nearest, the two edges' k-points lie 0.28 Å⁻¹ apart. The least direct gap is 0.96 eV, at a point near k = (0.51, 0, −0.54). Here k is in the reciprocal axes of the conventional cell."]}, "run_times": {"this_calculation": ["LDA single point (16 atoms, 24 k-points, spin-polarised): 16 s on 4 vCPUs (AMD EPYC).", "LDA relaxation (16 atoms, 24 k-points, 9 steps): 74 s on 4 vCPUs (Intel Xeon).", "LDA relaxation (16 atoms, 90 k-points, 6 steps): 19 s on 16 vCPUs (AMD EPYC).", "LDA single point with band energies (16 atoms, 24 k-points, bands at 63 k-points): 8 s on 16 vCPUs (AMD EPYC).", "LDA single point with band energies, 3 runs (16 atoms, 24 k-points): from 23 s (bands at 11 k-points) to 50 s (bands at 43 k-points) on 4 vCPUs (Intel Xeon), summing to 1.8 min.", "Together these used 20 vCPU-minutes."]}}